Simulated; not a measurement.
{"molecule": "NbCl5(OMe2)", "what": "How pentachloro(dimethyl ether)niobium ionises, takes up an electron and breaks into ions, in the gas", "formula": "C2H6Cl5NbO", "ligands": {"OMe2": "dimethyl ether"}, "about": "Each species is calculated as one molecule in vacuum, in its lowest form found. Molecules are chosen to fill series, and some have never been made.", "series": ["The ions of MCl5(OMe2), in the gas", "The ions of NbCl5L (L neutral), in the gas", "Ions by the loss of Cl from MCl5(OMe2), in the gas", "Ions by the loss of Cl from NbCl5L (L neutral), in the gas", "Ions by the loss of OMe2 from MCl5(OMe2), in the gas", "Ions by the loss of L from NbCl5L (L neutral), in the gas"], "method": {"program": "PySCF 2.15.1, with density fitting. Our own code converges most of its orbitals, by direct minimisation, moves the atoms, and does some of its sums in a faster order.", "structures": "Relaxed in ωB97X-D3(BJ) and def2-TZVP (def2-SVP on C and H past 12 atoms), with core potentials beyond Kr, and with diffuse s and p functions for an anion. Differences of its forces gave the harmonic vibrations. Hirshfeld's charges and spins rest on spherical, spin-restricted Hartree–Fock atoms in their ground configurations, with fractional fillings.", "search": "A neutral's shapes, conformers and spins were searched with the learned potential OrbMol-v2, and then with DFT. Each ion was relaxed in its likely spins, first in def2-SVP, from the neutral's structure, from forms that the potential proposed and, with up to 8 atoms, from stretched and bent ones. It's the lowest form that any start reached, even if its bonds changed. Other isomers weren't searched for, and may lie lower.", "energies": "Differences of single points on those structures, with all electrons and scalar relativity (X2C), in x2c-TZVPPall with diffuse s, p and d functions (on H, x2c-TZVPall with a diffuse s). Each electronic state is the lowest found in ωB97X-D3(BJ), and the other methods start from it. Open shells are unrestricted, and so is a singlet where that was found to lower it. The main method is ωB97M-V, whose VV10 term is added after convergence, and B2GP-PLYP is a double hybrid. Each species has the spin that is lowest in ωB97M-V, unless all three other functionals put another lower. PBE0, and r²SCAN more so, tend to spread a hole or an extra electron too widely, which makes such ions too stable. An anion counts only if it holds its electron, in ωB97M-V and at its own structure, since the energy of one that doesn't depends on the basis.", "shared_terms": "Every method's value includes the same spin–orbit shift, from two-component X2C with Boettger's screening, in a split-valence basis, with 30% exact and 70% non-collinear Slater exchange, whose spin part is scaled where a transition metal's spin would otherwise change. In tests that scaling itself lowered a state by up to 0.14 eV (2% of an ionisation energy), and which states had it isn't recorded. The shift can also miss much of a degenerate level's lowering, which matters most in small radicals of heavy metals. Adiabatic values and thresholds are for 0 K, with the same unscaled zero-point energies. Vertical ones have none. An affinity is positive where the anion lies below the neutral.", "neutrals_whose_search_was_refined_in_PBE0-D3(BJ)_in_dft": ["NbCl5(OMe2)", "NbCl5", "Me2O"]}, "checks_against_measurements": ["On 24 measured vertical ionisation energies of transition metals' compounds (d⁰ and d¹⁰ halides and oxides, metallocenes and two carbonyls), ωB97M-V is off by a mean of 0.22 eV (2.3%), which passes the limit of 5% that was set beforehand, as do its trends. It had no case like this one, so this counts as unchecked.", "On 23 measured adiabatic ionisation energies of transition metals' compounds (small oxides, carbonyls, Cp compounds and three monofluorides), ωB97M-V is off by a mean of 0.22 eV (2.9%), which passes the limit of 5% that was set beforehand, as do its trends. It had no case like this one, so this counts as unchecked.", "On 36 measured adiabatic electron affinities of transition metals' compounds (mostly oxides and carbonyls, with only two halides), ωB97M-V is off by a mean of 0.20 eV (9.8%), which passes the limit of 12% that was set beforehand, as do its trends. It had no case like this one, so this counts as unchecked.", "On 14 measured vertical detachment energies (two thirds of them of metal halides' closed-shell anions), ωB97M-V is off by a mean of 0.13 eV (2.7%), but that is too few to judge. It gave no value for 1 more. Its mean signed error is -2.0%, and its largest is 0.22 eV. Its differences between related molecules are 17% off, and 5 of the 5 that are clearly not zero have the right sign. The other methods' mean errors are PBE0-D3(BJ) 11.1% on 14, r²SCAN-D4 15.0% on 14, B2GP-PLYP-D3(BJ) 5.4% on 14, CCSD(T) 1.2% on 14.", "On 16 measured thresholds of dissociative ionisation (of halomethanes, three hydrides and three carbonyls), ωB97M-V is off by a mean of 0.25 eV (2.1%), which passes the limit of 3% that was set beforehand, as do its trends. It had no case like this one, so this counts as unchecked.", "Vertical affinities and the other thresholds have no check of their own."], "check_of_the_search": "120 of these molecules, of up to 25 atoms, were drawn at random and calculated again from other starts, with twice the search. Of 63 main-group ones, 59 kept their ionisation energies and adiabatic affinity within 0.05 eV (about 0.5% of an ionisation energy), and in 1 a value changed by over 0.2 eV or only one search found the ion. Of 57 with a transition metal, 54 kept their ionisation energies and adiabatic affinity within 0.05 eV (about 0.5% of an ionisation energy), and in none a value changed by over 0.2 eV or only one search found the ion.", "check_in_a_second_code": "Psi4 1.11 repeated ωB97M-V's single points for 56 small molecules drawn at random, from its own first guess and with no search for the electronic state. Of 99 adiabatic ionisation energies and affinities, 88 agree within 0.02 eV (about 0.2% of an ionisation energy, or 1% of an affinity), and 9 differ by over 0.1 eV. In 8 of those Psi4's total energies are the higher, as they would be if it stopped in a higher state. The median difference is 0.3 meV. ", "doubts": ["Some of these results are doubtful; see the notes after them."], "ionisation": {"vertical_ionisation_energy": {"eV": {"ωB97M-V": 10.57, "PBE0-D3(BJ)": 10.08, "r²SCAN-D4": 9.77, "B2GP-PLYP-D3(BJ)": 10.39}, "agreement": "They agree on its sign, and span 0.80 eV (8% of ωB97M-V's).", "of_which_eV": {"spin–orbit": 0.0}}, "adiabatic_ionisation_energy": {"eV": {"ωB97M-V": 9.55, "PBE0-D3(BJ)": 9.39, "r²SCAN-D4": 9.36, "B2GP-PLYP-D3(BJ)": 9.49}, "agreement": "They agree on its sign, and span 0.19 eV (2% of ωB97M-V's).", "of_which_eV": {"zero-point": 0.0, "spin–orbit": 0.0}}, "the_ion's_relaxation_from_the_neutral's_structure_in_ωB97M-V_eV": -1.02, "the_orbital_that_is_emptied_in_ωB97M-V": {"percent_on": {"Cl 3p": 100}, "rms_radius_Å": 2.3, "without_that_electron_it_is_a": "doublet"}}, "attachment": {"vertical_electron_affinity": {"eV": {"ωB97M-V": 2.73, "PBE0-D3(BJ)": 2.5, "r²SCAN-D4": 2.25, "B2GP-PLYP-D3(BJ)": 2.38}, "agreement": "They agree on its sign, and span 0.48 eV (18% of ωB97M-V's).", "of_which_eV": {"spin–orbit": 0.03}}, "adiabatic_electron_affinity": {"eV": {"ωB97M-V": 3.16, "PBE0-D3(BJ)": 2.88, "r²SCAN-D4": 2.68, "B2GP-PLYP-D3(BJ)": 2.78}, "agreement": "They agree on its sign, and span 0.48 eV (15% of ωB97M-V's).", "of_which_eV": {"zero-point": 0.04, "spin–orbit": 0.01}}, "anion's_vertical_detachment_energy": {"eV": {"ωB97M-V": 3.4, "PBE0-D3(BJ)": 3.11, "r²SCAN-D4": 2.81, "B2GP-PLYP-D3(BJ)": 2.97}, "agreement": "They agree on its sign, and span 0.59 eV (17% of ωB97M-V's).", "of_which_eV": {"spin–orbit": 0.01}}, "the_ion's_relaxation_from_the_neutral's_structure_in_ωB97M-V_eV": -0.4, "the_extra_electron's_orbital_in_the_relaxed_anion_in_ωB97M-V": {"percent_on": {"Nb 4d": 68, "Cl 3p": 26, "beyond the free atoms' filled and partly filled shells": 6}, "rms_radius_Å": 1.6, "without_that_electron_it_is_a": "singlet"}}, "breaking": {"a_threshold_is": "The least energy that an electron has to bring, for two parts at rest in their lowest forms. An ion can appear later than that, since no barrier or rate of breaking is calculated, and attachment happens only at the molecule's resonances, which aren't calculated either. A negative threshold means that the step gives out energy. To break a bond into neutrals or an ion pair, an electron usually has to excite the molecule first, which can take several eV more than the energy given. Only the breaks that are listed were calculated, and another, such as one within a ligand or the loss of H2 or HX, may need less.", "breaks": [{"parts": [{"species": "NbCl4(OMe2)", "name": "tetrachloro(dimethyl ether)niobium", "spins": {"NbCl4(OMe2)": "doublet", "NbCl4(OMe2)⁺": "singlet", "NbCl4(OMe2)⁻": "triplet"}, "in_ωB97M-V_eV": {"adiabatic ionisation energy": 7.49, "adiabatic electron affinity": 2.33}}, {"species": "Cl", "name": "chlorine atom", "spins": {"Cl": "doublet", "Cl⁺": "triplet", "Cl⁻": "singlet"}, "in_ωB97M-V_eV": {"adiabatic ionisation energy": 12.99, "adiabatic electron affinity": 3.59}}], "thresholds": [{"bond dissociation energy at 0 K": "NbCl5(OMe2) → NbCl4(OMe2) + Cl", "eV": {"ωB97M-V": 2.69, "PBE0-D3(BJ)": 2.84, "r²SCAN-D4": 3.09, "B2GP-PLYP-D3(BJ)": 2.99}, "agreement": "They agree on its sign, and span 0.40 eV (15% of ωB97M-V's).", "of_which_eV": {"zero-point": -0.05, "spin–orbit": -0.04}}, {"dissociative ionisation": "e⁻ + NbCl5(OMe2) → NbCl4(OMe2)⁺ + Cl + 2 e⁻", "eV": {"ωB97M-V": 10.18, "PBE0-D3(BJ)": 10.13, "r²SCAN-D4": 10.19, "B2GP-PLYP-D3(BJ)": 10.13}, "agreement": "They agree on its sign, and span 0.06 eV (1% of ωB97M-V's).", "of_which_eV": {"zero-point": -0.03, "spin–orbit": -0.04}, "dissociation_energy_of_NbCl5(OMe2)⁺_into_these_in_ωB97M-V_eV": 0.63}, {"dissociative ionisation": "e⁻ + NbCl5(OMe2) → NbCl4(OMe2) + Cl⁺ + 2 e⁻", "eV": {"ωB97M-V": 15.68, "PBE0-D3(BJ)": 15.81, "r²SCAN-D4": 16.12, "B2GP-PLYP-D3(BJ)": 15.88}, "agreement": "They agree on its sign, and span 0.44 eV (3% of ωB97M-V's).", "of_which_eV": {"zero-point": -0.05, "spin–orbit": -0.02}, "dissociation_energy_of_NbCl5(OMe2)⁺_into_these_in_ωB97M-V_eV": 6.13}, {"dissociative attachment": "e⁻ + NbCl5(OMe2) → NbCl4(OMe2)⁻ + Cl", "eV": {"ωB97M-V": 0.36, "PBE0-D3(BJ)": 0.67, "r²SCAN-D4": 1.04, "B2GP-PLYP-D3(BJ)": 0.88}, "agreement": "They agree on its sign, and span 0.68 eV (189% of ωB97M-V's).", "of_which_eV": {"zero-point": -0.08, "spin–orbit": -0.04}, "dissociation_energy_of_NbCl5(OMe2)⁻_into_these_in_ωB97M-V_eV": 3.52}, {"dissociative attachment": "e⁻ + NbCl5(OMe2) → NbCl4(OMe2) + Cl⁻", "eV": {"ωB97M-V": -0.89, "PBE0-D3(BJ)": -0.68, "r²SCAN-D4": -0.48, "B2GP-PLYP-D3(BJ)": -0.52}, "agreement": "They agree on its sign, and span 0.41 eV (46% of ωB97M-V's).", "of_which_eV": {"zero-point": -0.05, "spin–orbit": 0.0}, "dissociation_energy_of_NbCl5(OMe2)⁻_into_these_in_ωB97M-V_eV": 2.27}, {"ion pair": "e⁻ + NbCl5(OMe2) → NbCl4(OMe2)⁺ + Cl⁻ + e⁻", "eV": {"ωB97M-V": 6.59, "PBE0-D3(BJ)": 6.61, "r²SCAN-D4": 6.62, "B2GP-PLYP-D3(BJ)": 6.63}, "agreement": "They agree on its sign, and span 0.04 eV (1% of ωB97M-V's).", "of_which_eV": {"zero-point": -0.03, "spin–orbit": 0.0}}]}, {"parts": [{"species": "NbCl5", "name": "niobium pentachloride", "spins": {"NbCl5": "singlet", "NbCl5⁺": "doublet", "NbCl5⁻": "doublet"}, "in_ωB97M-V_eV": {"adiabatic ionisation energy": 10.2, "adiabatic electron affinity": 3.42}}, {"species": "Me2O", "name": "dimethyl ether", "spins": {"Me2O": "singlet", "Me2O⁺": "doublet"}, "in_ωB97M-V_eV": {"adiabatic ionisation energy": 9.73}, "notes": ["No form of Me2O⁻ was found that holds its electron and lies less than 1 eV above Me2O, in ωB97X-D3(BJ) and without zero-point energy."]}], "thresholds": [{"bond dissociation energy at 0 K": "NbCl5(OMe2) → NbCl5 + Me2O", "eV": {"ωB97M-V": 0.79, "PBE0-D3(BJ)": 0.69, "r²SCAN-D4": 0.71, "B2GP-PLYP-D3(BJ)": 0.83}, "agreement": "They agree on its sign, and span 0.14 eV (18% of ωB97M-V's).", "of_which_eV": {"zero-point": -0.08, "spin–orbit": 0.0}}, {"dissociative ionisation": "e⁻ + NbCl5(OMe2) → NbCl5⁺ + Me2O + 2 e⁻", "eV": {"ωB97M-V": 10.99, "PBE0-D3(BJ)": 10.73, "r²SCAN-D4": 10.72, "B2GP-PLYP-D3(BJ)": 10.98}, "agreement": "They agree on its sign, and span 0.27 eV (2% of ωB97M-V's).", "of_which_eV": {"zero-point": -0.08, "spin–orbit": 0.0}, "dissociation_energy_of_NbCl5(OMe2)⁺_into_these_in_ωB97M-V_eV": 1.44}, {"dissociative ionisation": "e⁻ + NbCl5(OMe2) → NbCl5 + Me2O⁺ + 2 e⁻", "eV": {"ωB97M-V": 10.53, "PBE0-D3(BJ)": 10.28, "r²SCAN-D4": 10.18, "B2GP-PLYP-D3(BJ)": 10.66}, "agreement": "They agree on its sign, and span 0.48 eV (5% of ωB97M-V's).", "of_which_eV": {"zero-point": -0.18, "spin–orbit": 0.0}, "dissociation_energy_of_NbCl5(OMe2)⁺_into_these_in_ωB97M-V_eV": 0.97}, {"dissociative attachment": "e⁻ + NbCl5(OMe2) → NbCl5⁻ + Me2O", "eV": {"ωB97M-V": -2.62, "PBE0-D3(BJ)": -2.46, "r²SCAN-D4": -2.24, "B2GP-PLYP-D3(BJ)": -2.24}, "agreement": "They agree on its sign, and span 0.38 eV (15% of ωB97M-V's).", "of_which_eV": {"zero-point": -0.11, "spin–orbit": -0.01}, "dissociation_energy_of_NbCl5(OMe2)⁻_into_these_in_ωB97M-V_eV": 0.53}, {"ion pair": "e⁻ + NbCl5(OMe2) → NbCl5⁻ + Me2O⁺ + e⁻", "eV": {"ωB97M-V": 7.11, "PBE0-D3(BJ)": 7.12, "r²SCAN-D4": 7.23, "B2GP-PLYP-D3(BJ)": 7.58}, "agreement": "They agree on its sign, and span 0.47 eV (7% of ωB97M-V's).", "of_which_eV": {"zero-point": -0.21, "spin–orbit": -0.01}}]}], "notes": ["In ωB97M-V the lowest dissociative ionisation here is e⁻ + NbCl5(OMe2) → NbCl4(OMe2)⁺ + Cl + 2 e⁻, at 10.18 eV. It's the lowest in the other methods too.", "In ωB97M-V the lowest dissociative attachment here is e⁻ + NbCl5(OMe2) → NbCl5⁻ + Me2O, at -2.62 eV. It's the lowest in the other methods too."]}, "structures": [{"species": "NbCl5(OMe2)", "spin": "singlet", "in_ωB97X-D3(BJ)": {"parts": [{"part": "Nb", "count": 1, "Hirshfeld_charge_e": 0.72}, {"part": "Cl", "count": 4, "distances_Å": {"Nb–Cl": 2.313}, "Hirshfeld_charge_e": -0.19}, {"part": "Cl", "count": 1, "distances_Å": {"Nb–Cl": 2.239}, "Hirshfeld_charge_e": -0.11}, {"part": "OMe2", "count": 1, "distances_Å": {"Nb–O": 2.308}, "Hirshfeld_charge_e": 0.18}], "angles_degrees": {"Cl–Nb–Cl": [88, 89, 90, 97, 166], "Cl–Nb–O": [82, 83, 84, 179]}, "zero_point_energy_eV": 2.455, "atoms_Å": "Nb 0.000 0.000 0.000; Cl -1.926 -0.922 0.888; Cl 1.614 0.961 -1.358; Cl 0.616 -2.085 -0.791; Cl -0.899 2.113 0.313; Cl 1.218 -0.053 1.878; C -2.551 0.666 -2.000; O -1.270 0.022 -1.927; C -0.703 -0.177 -3.230; H -3.196 0.093 -2.683; H -2.429 1.699 -2.362; H -2.985 0.671 -0.996; H 0.202 -0.781 -3.117; H -0.452 0.797 -3.680; H -1.434 -0.712 -3.855"}}, {"species": "NbCl5(OMe2)⁺", "spin": "doublet", "⟨S²⟩_in_ωB97M-V": 0.76, "starts_relaxed": {"by the learned potential": 20, "by DFT": 2}, "in_ωB97X-D3(BJ)": {"parts": [{"part": "Nb", "count": 1, "Hirshfeld_charge_e": 0.76, "Hirshfeld_spin": 0.0}, {"part": "Cl", "count": 2, "distances_Å": {"Nb–Cl": 2.227}, "Hirshfeld_charge_e": -0.04, "Hirshfeld_spin": 0.0}, {"part": "Cl", "count": 2, "distances_Å": {"Nb–Cl": 2.448}, "Hirshfeld_charge_e": 0.03, "Hirshfeld_spin": 0.5}, {"part": "Cl", "count": 1, "distances_Å": {"Nb–Cl": 2.209}, "Hirshfeld_charge_e": -0.02, "Hirshfeld_spin": 0.0}, {"part": "OMe2", "count": 1, "distances_Å": {"Nb–O": 2.227}, "Hirshfeld_charge_e": 0.29, "Hirshfeld_spin": 0.0}], "angles_degrees": {"Cl–Nb–Cl": [62, 93, 94, 98, 107, 155], "Cl–Nb–O": [82, 86, 174]}, "zero_point_energy_eV": 2.458, "atoms_Å": "Nb 0.000 0.000 0.000; Cl -1.916 -0.514 1.011; Cl 1.581 1.504 -1.109; Cl 0.615 -1.777 -1.192; Cl -0.205 2.397 0.451; Cl 1.338 -0.331 1.726; C -2.468 1.346 -1.669; O -1.254 0.552 -1.756; C -0.787 0.507 -3.132; H -3.217 0.903 -2.340; H -2.242 2.380 -1.965; H -2.827 1.316 -0.637; H 0.093 -0.141 -3.178; H -0.528 1.525 -3.456; H -1.592 0.092 -3.754"}}, {"species": "NbCl5(OMe2)⁻", "spin": "doublet", "⟨S²⟩_in_ωB97M-V": 0.75, "starts_relaxed": {"by the learned potential": 20, "by DFT": 3}, "in_ωB97X-D3(BJ)": {"parts": [{"part": "Nb", "count": 1, "Hirshfeld_charge_e": 0.57, "Hirshfeld_spin": 0.8}, {"part": "Cl", "count": 2, "distances_Å": {"Nb–Cl": 2.376}, "Hirshfeld_charge_e": -0.3, "Hirshfeld_spin": 0.0}, {"part": "Cl", "count": 2, "distances_Å": {"Nb–Cl": 2.419}, "Hirshfeld_charge_e": -0.36, "Hirshfeld_spin": 0.05}, {"part": "Cl", "count": 1, "distances_Å": {"Nb–Cl": 2.334}, "Hirshfeld_charge_e": -0.31, "Hirshfeld_spin": 0.07}, {"part": "OMe2", "count": 1, "distances_Å": {"Nb–O": 2.303}, "Hirshfeld_charge_e": 0.05, "Hirshfeld_spin": 0.02}], "angles_degrees": {"Cl–Nb–Cl": [88, 90, 91, 93, 98, 164, 175], "Cl–Nb–O": [81, 83, 86, 89, 179]}, "zero_point_energy_eV": 2.416, "atoms_Å": "Nb 0.000 0.000 0.000; Cl 1.575 1.031 -1.451; Cl -1.962 -0.969 0.913; Cl -0.871 2.204 0.489; Cl 0.752 -2.188 -0.684; Cl 1.309 -0.030 1.932; C -2.465 0.771 -2.011; O -1.292 -0.030 -1.906; C -0.759 -0.403 -3.173; H -3.199 0.253 -2.652; H -2.214 1.757 -2.434; H -2.867 0.899 -1.001; H 0.089 -1.071 -2.987; H -0.419 0.492 -3.720; H -1.537 -0.932 -3.750"}}], "notes_on_the_results": {"doubts": ["ωB97M-V lies 0.31 eV outside the other functionals' range for e⁻ + NbCl5(OMe2) → NbCl4(OMe2)⁻ + Cl, so the main value is unsure. In smaller compounds of transition metals where it did so, CCSD(T) usually lay towards the others."]}, "run_times": ["ωB97X-D3(BJ) relaxations of a neutral species, with its vibrations, and its single points in four functionals and with spin–orbit coupling, and its ions at that structure, its Hartree–Fock orbitals and its dipole in small fields, in PySCF, 3 runs (6 to 15 atoms): 851 to 2,035 s each on 8 vCPUs (AMD EPYC).", "search over the ions' shapes, conformers and spins, with the learned potential OrbMol-v2, 4 runs (6 to 15 atoms): 20 to 59 s each on 4 vCPUs (AMD EPYC).", "ωB97X-D3(BJ) relaxations of a cation, with its vibrations, and its single points in four functionals and with spin–orbit coupling, in PySCF, 3 runs (6 to 15 atoms): 815 to 2,670 s each on 8 vCPUs (AMD EPYC).", "ωB97X-D3(BJ) relaxations of an anion, with its vibrations, and its single points in four functionals and with spin–orbit coupling, in PySCF, 3 runs (6 to 15 atoms): 1,328 to 3,815 s each on 8 vCPUs (AMD EPYC).", "search over shapes, conformers and spins, with the learned potential OrbMol-v2 (14 atoms): 53 s on 4 vCPUs (AMD EPYC).", "ωB97X-D3(BJ) relaxations of a neutral species, with its vibrations, and its single points in four functionals and with spin–orbit coupling, and its ions at that structure, its Hartree–Fock orbitals and its dipole in small fields, in PySCF, 2 runs (1 to 9 atoms): 20 to 190 s each on 4 vCPUs (AMD EPYC).", "ωB97X-D3(BJ) relaxations of a cation, with its vibrations, and its single points in four functionals and with spin–orbit coupling, in PySCF, 2 runs (1 to 9 atoms): 14 to 198 s each on 4 vCPUs (AMD EPYC).", "ωB97X-D3(BJ) relaxations of an anion, with its vibrations, and its single points in four functionals and with spin–orbit coupling, in PySCF (1 atoms): 13 s on 4 vCPUs (AMD EPYC).", "ωB97X-D3(BJ) relaxations of an anion, in PySCF (9 atoms): 27 s on 4 vCPUs (AMD EPYC)."]}